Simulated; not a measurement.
{"formula": "Pd2ZnSi2", "space_group": "C2/m", "property": "optical response and colour of a metal", "method": {"name": "r²SCAN", "program": "dft", "known_error": "In our tests on 21 metals, its reflectance near 633 nm missed the measured one by 4 percentage points in the median, but by 19 to 28 in copper, TiN and AuAl₂, and in an earlier test by 38 in VN."}, "notes": ["The spectrum is that of independent particles, without local fields or spin–orbit coupling. The free electrons' damping isn't calculated, but taken as 0.1 eV. The transitions between bands are smeared by 0.1 eV, and their lifetimes, which would smooth peaks and dips, are left out.", "A reflectance is a flat surface's at normal incidence, and the colour is that of its mirror reflection in daylight. They and ε are means over polarisations. The film is free-standing and has that mean ε, and the sunlight is AM1.5G. The sphere is far smaller than the wavelength, and a value for a range is a mean over photon energy.", "The lowest plasmon is taken as the first energy at which ε₁ rises through zero with an ε₂ under 2, or under 5 if that zero is sharp. The strongest peak of energy loss can lie far higher. Over 8 eV ε₁ often grazes zero, so the plasmon can be many eV wide, and another zero could have counted. Its energy hasn't been tested against measurement."], "values": {"unscreened_plasma_energy_of_free_electrons_eV": 5.53, "least_unscreened_plasma_energy_over_polarisations_eV": 4.91, "polarisation_of_plasmon_and_onset": "in the direction in which the crystal conducts best", "lowest_plasmon_eV": 16.91, "interband_onset_eV": null, "reflectance_percent": {"450 nm": 50, "550 nm": 54, "633 nm": 56, "650 nm": 55}, "permittivity_at_633_nm": {"ε1": 2.8, "ε2": 24}, "interband_ε2": {"0.5 eV": 13, "0.75 eV": 14, "1 eV": 11, "1.25 eV": 14, "1.5 eV": 17, "2 eV": 23, "3 eV": 14, "5 eV": 7.2}, "colour_CIELAB": {"L*": 79, "a*": 1, "b*": 4, "C*": 4}, "sunlight_absorbed_by_an_opaque_piece_percent": 44, "daylight_through_a_10_nm_film_percent": 23, "width_of_hyperbolic_range_eV": 0.0, "absorption_of_a_small_sphere_in_water_um2_per_um3": {"400 to 700 nm": 15, "700 to 1350 nm": 6.5}, "mean_interband_ε2_from_800_to_2500_nm": 14}, "structure": {"cell": {"a": 5.504, "b": 6.927, "c": 4.39, "beta": 107.18}, "sites": [["Pd", "4g", 0, 0.201, 0], ["Zn", "2c", 0, 0, 0.5], ["Si", "4i", 0.3809, 0, 0.2192]], "relaxed_in": "r²SCAN", "starting_structure": "a calculated one from the Alexandria database"}, "ground_state": {"method": "r²SCAN", "program": "dft", "energy_above_hull_meV_per_atom": 87, "magnetic_order": "none"}, "notes_on_the_results": {"notes": ["The free electrons' plasma energy is 5.53 eV (6.5 at 34° from a, 5.0 along b and 4.9 at 17° from c). The plasmon is given for light polarised in the direction in which the crystal conducts best. That polarisation's ε₁ first rises through zero at 1.45 eV, but with an ε₂ of 19 that is too damped to count as a plasmon. The lowest zero that is sharp, or has little loss, is the plasmon at 16.91 eV.", "Up to 8 eV, the mean ε₂ of the transitions between bands has a local peak of 23 at 1.9 eV. For light polarised in the direction in which the crystal conducts best, the ε₂ of the transitions between bands is already over 1 at 0.3 eV, the lowest energy that is looked at, so no onset is given. A clear window, in which it stays under 1 just above the plasmon, is looked for only where the plasmon lies under 5 eV.", "At 633 nm, by axis, ε is −4.1 + 19i perpendicular to the bc plane, 3.2 + 27i along b and 9.2 + 25i along c. Depending on the polarisation, the reflectance runs from 53 to 57%, a contrast of 4 points.", "The absorption of a small sphere of it in water has no strong, clear peak between 0.5 and 5 eV, but rises to 71 μm² per μm³ by 5 eV. The sphere's plasmon needs ε₁ near −3.5 and a small ε₂.", "From 1.03 eV to 4.23 eV, ε₁ is negative for one polarisation and positive for another. But to count as hyperbolic it has to be larger in size than ε₂ in both, and no such range is 0.05 eV wide. Within that stretch it comes nearest at 1.23 eV, where ε is −6.7 + 16i at 32° from a and 7.9 + 19i along b."]}, "run_times": {"this_property": ["r²SCAN single point with independent-particle optics (5 atoms, 768 k-points, 65 bands, k·p interpolation between the k-points): 59 s on 4 vCPUs (Intel Xeon)."]}}